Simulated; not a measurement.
{"formula": "Hf2NbSi2", "space_group": "P4/mbm", "property": "orbital make-up of the electronic states", "method": {"name": "r²SCAN, with Löwdin's projections of the states", "program": "our DFT code", "known_error": "In our tests on 61 crystals, our DFT code and VASP agreed within 0.05 eV on a centre and 1 point on a share nine times in ten, but another choice of orbitals often changes a share by 10 to 60% of itself, and typically moves a centre by 0.1 eV, or by 0.3 for an early metal's d and 0.7 for a metal's p."}, "notes": ["Our DFT code projects the states on free atoms' orbitals, made orthogonal by Löwdin's method, and our own script averages over energy, so counts and shares are approximate.", "A shell's centre is the mean energy of the middle 80% of its filled states, over all its element's atoms, and its marks are the means around their 10% and 90% points. Its count includes its share of the bonds, so a formally empty shell has one too.", "Energies are from the Fermi level, and states are counted down to −17 eV. A shell may have gaps between its marks, so its centre is a mean and needn't be a level. Weight in a distant band can pull a mark far out, and the centre too.", "Densities of states are of both spins, and are converged to about 5%, except beside narrow peaks and in dips. Those at the Fermi level are averaged over about 0.1 eV, so beside a steep edge they take in its tail.", "The rest of the states lies in shells that aren't named, such as most elements' outer s, or in no orbital, as between the atoms. Most metals' empty p shells aren't projected on, so their neighbours' counts and shares take in part of that weight.", "These states are calculated without spin–orbit coupling, which would split Hf 5d."], "structure": {"cell": {"a": 6.818, "c": 3.707}, "sites": [["Hf", "4g", 0.1755, 0.6755, 0], ["Nb", "2b", 0, 0, 0.5], ["Si", "4h", 0.3752, 0.8752, 0.5]], "relaxed_in": "r²SCAN", "starting_structure": "a calculated one from the Open Quantum Materials Database"}, "values": {"filled_shells": {"Hf 5d": {"electrons_per_atom": 3.2, "centre_eV": -2.35, "lower_mark_eV": -6.6, "upper_mark_eV": -0.5}, "Nb 4d": {"electrons_per_atom": 4.3, "centre_eV": -1.71, "lower_mark_eV": -4.9, "upper_mark_eV": -0.4}, "Si 3p": {"electrons_per_atom": 2.9, "centre_eV": -3.42, "lower_mark_eV": -6.6, "upper_mark_eV": -1.5}}, "states_at_the_fermi_level_per_eV_per_atom": 0.34, "mean_states_per_eV_per_atom_in_ranges_from_the_fermi_level": {"−1.5 to 0 eV": 0.75, "−0.3 to 0 eV": 0.47, "0 to 0.3 eV": 0.33, "0 to 1.5 eV": 0.37}, "shares_at_the_fermi_level_percent": {"Hf 5d": 45, "Nb 4d": 38, "Si 3p": 8, "the rest": 10}, "states_at_the_fermi_level_per_eV_per_atom_of_its_element": {"Hf 5d": 0.38, "Nb 4d": 0.63, "Si 3p": 0.064}}, "ground_state": {"method": "r²SCAN", "program": "our DFT code", "energy_above_hull_meV_per_atom": 0, "magnetic_order": "none"}, "notes_on_the_results": {"notes": ["Within 1.5 eV of the Fermi level the density of states, per eV and atom and averaged over about 0.1 eV, is highest (1.24) at −1.40 eV. It stays above half of that from −1.73 to −0.28 eV, which reaches beyond those 1.5 eV. Within 1.5 eV of the Fermi level it is lowest (0.23) at +0.55 eV."]}, "run_times": {"this_property": ["Our DFT code, r²SCAN single point with density of states (10 atoms, 250 k-points, 1,800-point k-mesh for the density of states): 20 s on 16 vCPUs (AMD EPYC)."]}}